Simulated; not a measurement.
{"subject": "A step of wet etching: the Ge–O bond of Ge(OH)₃–OGeH₃, attacked in water by H₃O⁺ (hydrolysis), with 3 further water molecules", "context": "The cluster is a free molecule that stands for one site of GeO₂, with no lattice to hold it. The etchant is met in acid baths. Clusters and etchants are crossed systematically, so this needn't be a workable etch, and one step's rate isn't a film's etch rate.", "cluster_smiles": "[OH][Ge:1]([OH])([OH])[O:2][GeH3]", "etchant_smiles": "[OH3+:3]", "numbered_atoms": "1 is the centre, 2 leaves it, and 3 or an atom like it attacks. Protons on N, O, S and halogens are free to move, so the names are of the starting forms.", "total_charge": 1, "method": {"search": "A learned potential (OrbMol-v2), with a correction for the solvent that we fitted to DFT, searched at random for the complexes, intermediates and saddles, with protons passing directly or by way of the other molecules. It kept only paths on which the named etchant breaks the named bond, though a water may bind the centre too, and which leave the cluster's other bonds whole. So an attack by another of the molecules, on another bond or on a capping group may be faster. Most of that search ran on a quicker network that we taught to copy the potential, which then refined the lowest. All structures are closed shells, so no path by way of radicals, or of the solid's own electrons and holes, was searched.", "structures_and_vibrations": "B3LYP-D4 in PySCF, in a C-PCM continuum of water with SMD's radii (but at least 2 Å for metals), then converged the lowest candidates, followed each saddle downhill to both its ends by relaxations in short steps, and gave the vibrations, by differences of its forces. Its basis is def2-SVP on H to F, and def2-TZVP on heavier atoms without the main groups' f functions, with diffuse functions on N, chalcogens and halogens. Every structure, vibration and energy here is from DFT or beyond. ", "energies": "Final energies are single points by PySCF, in the def2-TZVPD basis with density fitting, in SMD's continuum of water at 25 °C, with SMD18's radii for Br and I and at least 2 Å for each metal. Elements past Kr have def2's scalar-relativistic core potentials, and there is no other relativity, no spin–orbit coupling and no counterpoise correction. The second continuum is C-PCM, with 1.2 times the van der Waals radii (1.32 Å for H, and at least 2.4 Å for metals) and no surface tensions. The values in a vacuum are on the same structures. There most ions with two or more negative charges don't bind their last electrons, which only the basis holds in. CCSD(T) is a composite estimate of its basis limit in a vacuum, with ωB97M-V's solvation energy added: Hartree–Fock in quadruple zeta, MP2's correlation extrapolated from triple and quadruple zeta (both by PySCF), and Psi4's DLPNO-CCSD(T) less its local MP2 in triple zeta, with its normal cut-offs, but for a tight one on pairs and looser ones on triples. The bases are jun-cc-pV(n+d)Z for H, B to F and Al to Cl, cc-pwCVnZ for the d block, and aug-cc-pwCVnZ less its highest diffuse shell for the heavier p block, with core potentials from Cu on. The d block's outer cores and the heavier p block's d shells are correlated, and other cores are frozen. On 14 small reactions of ours, the local approximation was 0.014 eV (0.6% of their mean size) from canonical CCSD(T) on average, and at most 0.04 eV (3%), and bound every complex a little too weakly.", "charges_and_bond_orders": "Charges, Wiberg's bond orders (both in intrinsic atomic orbitals) and frontier levels are ωB97M-V's in SMD. Atoms are numbered by their lines in that point's own structure, and angles are in degrees.", "free_energies": "A free energy adds to each method's energy the zero-point and thermal terms of a rigid rotor and harmonic oscillator, with Grimme's free-rotor entropy for soft modes, at 1 mol/L. Each state is the lowest arrangement that was found for it, with no symmetry number or entropy of conformers, so values are for one bond. Changes of conformer and of hydrogen bonds, the moves of protons away from an intermediate's centre or within the reactants' and products' complexes, and a metal's uptake of water are all taken to be fast.", "barriers_and_rates": "The barrier is the largest rise in free energy along the path, from the separate reactants, their complex, or any intermediate that is reached before that rise's top. B3LYP-D4, with estimated thermal terms, judges which minima off the path are so reached. But where such a minimum seemed deep enough to raise the barrier, and its way in lay within about 30 kJ/mol of that top, ωB97M-V at 25 °C settles it for all methods. Every method's barrier is along the path that is lowest by ωB97M-V, which needn't be its own lowest. Rates are Eyring's, with no tunnelling or recrossing. The continuum is that of pure water at 25 °C at every temperature, which is a rough stand-in for a hot or concentrated bath, and its own entropy is counted in the energy. Bringing molecules together costs a gas's entropy here, so a barrier from the separate reactants probably grows too fast with temperature, by roughly 15 kJ/mol in 100 K, and these rates give no reliable activation energy."}, "known_errors": "These calculations missed their check against measurements, in every method. On 31 measured rates of molecules in water, ωB97M-V's barriers are 13 kJ/mol (17%) off on average, which is over a hundredfold in rate. It orders 49 of 53 clearly different pairs of molecules' rates rightly, but its differences are about as far off as the measured ones are large. Against 19 etch rates of Si, Ge and their compounds, each taken as one site's barrier, it's 27 kJ/mol (30%) off, and orders only 16 of 21 clear pairs rightly, so it doesn't predict selectivities. Its 22 activation energies are 30 kJ/mol (51%) too low on average. No molecule tested an oxidation, fluoride's attack on Si, or any bond of Si or Ge but Si–O, and nothing tested HfO₂, ZrO₂, a low-k film or any III–V compound but AlN. H₃O⁺ has to stay beside the bond, and one of its own few waters attacks, so its barrier is probably higher than in a bath. Water's own path also runs in such a bath, so a barrier above water's doesn't mean that this etchant slows the step. In our own tests, three new searches in place of the one, with an earlier and less thorough way of following them up, moved 102 barriers by 4 kJ/mol (6%) on average, 13 of them by over 10, and by at most 26. Converging and vibrating the structures again in a triple-zeta basis on every atom moved 21 smaller cases' barriers by 1.2 kJ/mol (1.4%) on average, and by at most 4. The forces leave out the grid's response. Adding it, on a finer grid, moved 34 structures' free energies by 0.3 kJ/mol on average (0.4% of a typical barrier), and by at most 3.", "separate_reactants": {"about": "The zero of every level is the cluster alone at 1 mol/L, and the etchant together with its waters at 1 mol/L, each in the continuum.", "cluster": {"centre": "Ge2", "centre's_charge": 1.78, "centre's_neighbours": [{"atoms": "Ge2–O5", "group": "O(Ge), which leaves", "length_ang": 1.753, "bond_order": 0.81, "charge": -0.94, "hydrogen_bonds_accepted": 0}, {"atoms": "Ge2–O1", "group": "OH", "length_ang": 1.778, "bond_order": 0.77, "charge": -0.87, "hydrogen_bonds_accepted": 0, "angle_from_the_leaving_atom": 114}, {"atoms": "Ge2–O3", "group": "OH", "length_ang": 1.778, "bond_order": 0.76, "charge": -0.87, "hydrogen_bonds_accepted": 0, "angle_from_the_leaving_atom": 114}, {"atoms": "Ge2–O4", "group": "OH", "length_ang": 1.779, "bond_order": 0.77, "charge": -0.87, "hydrogen_bonds_accepted": 0, "angle_from_the_leaving_atom": 103}], "highest_filled_eV": -10.883, "lowest_empty_eV": 0.507}, "etchant_with_its_waters": {"molecules": "H₃O⁺ + 3 H₂O", "highest_filled_eV": -12.24, "imaginary_modes_counted_as_real_per_cm": ["30i"]}}, "mechanism": "associative: the centre takes a new group, and the bond breaks afterwards", "lowest_path_found": [{"point": "the reactants' complex", "molecules": "Ge₂H₆O₄ + H₃O⁺ + 3 H₂O", "energy_without_thermal_terms_by_ωB97M-V_kJ_per_mol": -46.3, "centre": "Ge2", "centre's_charge": 1.79, "centre's_neighbours": [{"atoms": "Ge2–O5", "group": "O(Ge), which leaves", "length_ang": 1.774, "bond_order": 0.74, "charge": -0.9, "hydrogen_bonds_accepted": 1}, {"atoms": "Ge2–O1", "group": "OH", "length_ang": 1.79, "bond_order": 0.73, "charge": -0.84, "hydrogen_bonds_accepted": 1, "angle_from_the_leaving_atom": 103}, {"atoms": "Ge2–O3", "group": "OH", "length_ang": 1.771, "bond_order": 0.79, "charge": -0.86, "hydrogen_bonds_accepted": 0, "angle_from_the_leaving_atom": 112}, {"atoms": "Ge2–O4", "group": "OH", "length_ang": 1.759, "bond_order": 0.82, "charge": -0.88, "hydrogen_bonds_accepted": 0, "angle_from_the_leaving_atom": 113}]}, {"point": "saddle 1", "what": "Between the two ends of its descents, Ge2–O9 forms and H20 moves from O8 to O5.", "unstable_mode_per_cm": "431i", "that_mode_mostly_changes": ["O8–H20", "O5–H20"], "free_energy_at_25_C_kJ_per_mol": {"ωB97M-V": 37.8, "PBE0-D3(BJ)": 39.6, "r²SCAN-D4": 32.6, "LC-ωPBE-D3(BJ)": 43.9, "ωB97M-V in C-PCM": 37.3}, "energy_without_thermal_terms_by_ωB97M-V_kJ_per_mol": -29.0, "centre": "Ge2", "centre's_charge": 1.75, "centre's_neighbours": [{"atoms": "Ge2–O5", "group": "OH(Ge), which leaves", "length_ang": 1.854, "bond_order": 0.58, "charge": -0.82, "hydrogen_bonds_accepted": 0}, {"atoms": "Ge2–O1", "group": "OH", "length_ang": 1.777, "bond_order": 0.77, "charge": -0.85, "hydrogen_bonds_accepted": 0, "angle_from_the_leaving_atom": 93}, {"atoms": "Ge2–O3", "group": "OH", "length_ang": 1.77, "bond_order": 0.79, "charge": -0.88, "hydrogen_bonds_accepted": 0, "angle_from_the_leaving_atom": 101}, {"atoms": "Ge2–O4", "group": "OH", "length_ang": 1.793, "bond_order": 0.73, "charge": -0.83, "hydrogen_bonds_accepted": 1, "angle_from_the_leaving_atom": 94}, {"atoms": "Ge2–O9", "group": "OH₂", "length_ang": 2.247, "bond_order": 0.26, "charge": -0.69, "hydrogen_bonds_accepted": 0, "angle_from_the_leaving_atom": 177}], "other_changing_bonds": [{"atoms": "O5–H20", "length_ang": 1.17, "bond_order": 0.45}, {"atoms": "O8–H20", "length_ang": 1.246, "bond_order": 0.38}], "other_imaginary_modes_counted_as_real_per_cm": ["4i"]}, {"point": "intermediate 1", "what": "an adduct", "molecules": "Ge₂H₉O₅⁺ + 3 H₂O", "free_energy_at_25_C_kJ_per_mol": {"ωB97M-V": 33.6, "PBE0-D3(BJ)": 38.6, "LC-ωPBE-D3(BJ)": 40.9, "ωB97M-V in C-PCM": 30.6}, "energy_without_thermal_terms_by_ωB97M-V_kJ_per_mol": -39.2, "centre": "Ge2", "centre's_charge": 1.75, "centre's_neighbours": [{"atoms": "Ge2–O5", "group": "OH(Ge), which leaves", "length_ang": 1.91, "bond_order": 0.5, "charge": -0.78, "hydrogen_bonds_accepted": 0}, {"atoms": "Ge2–O1", "group": "OH", "length_ang": 1.773, "bond_order": 0.79, "charge": -0.86, "hydrogen_bonds_accepted": 0, "angle_from_the_leaving_atom": 89}, {"atoms": "Ge2–O3", "group": "OH", "length_ang": 1.792, "bond_order": 0.73, "charge": -0.84, "hydrogen_bonds_accepted": 1, "angle_from_the_leaving_atom": 92}, {"atoms": "Ge2–O4", "group": "OH", "length_ang": 1.783, "bond_order": 0.76, "charge": -0.87, "hydrogen_bonds_accepted": 0, "angle_from_the_leaving_atom": 95}, {"atoms": "Ge2–O8", "group": "OH₂", "length_ang": 2.089, "bond_order": 0.35, "charge": -0.69, "hydrogen_bonds_accepted": 0, "angle_from_the_leaving_atom": 179}]}, {"point": "saddle 2", "what": "Between the two ends of its descents, Ge2–O5 breaks, H19 moves from O7 to O8 and H21 moves from O8 to O9.", "unstable_mode_per_cm": "512i", "that_mode_mostly_changes": ["O7–H19", "O8–H19"], "free_energy_at_25_C_kJ_per_mol": {"ωB97M-V": 54.0, "PBE0-D3(BJ)": 52.5, "r²SCAN-D4": 45.3, "LC-ωPBE-D3(BJ)": 58.0, "ωB97M-V in C-PCM": 71.0}, "energy_without_thermal_terms_by_ωB97M-V_kJ_per_mol": -20.4, "centre": "Ge2", "centre's_charge": 1.75, "centre's_neighbours": [{"atoms": "Ge2–O5", "group": "OH(Ge), which leaves", "length_ang": 2.104, "bond_order": 0.35, "charge": -0.77, "hydrogen_bonds_accepted": 0}, {"atoms": "Ge2–O1", "group": "OH", "length_ang": 1.78, "bond_order": 0.78, "charge": -0.86, "hydrogen_bonds_accepted": 0, "angle_from_the_leaving_atom": 91}, {"atoms": "Ge2–O3", "group": "OH", "length_ang": 1.797, "bond_order": 0.72, "charge": -0.83, "hydrogen_bonds_accepted": 1, "angle_from_the_leaving_atom": 88}, {"atoms": "Ge2–O4", "group": "OH", "length_ang": 1.789, "bond_order": 0.74, "charge": -0.83, "hydrogen_bonds_accepted": 1, "angle_from_the_leaving_atom": 87}, {"atoms": "Ge2–O7", "group": "OH", "length_ang": 1.891, "bond_order": 0.54, "charge": -0.76, "hydrogen_bonds_accepted": 1, "angle_from_the_leaving_atom": 176}], "other_changing_bonds": [{"atoms": "O7–H19", "length_ang": 1.233, "bond_order": 0.4}, {"atoms": "O8–H19", "length_ang": 1.185, "bond_order": 0.44}, {"atoms": "O8–H21", "length_ang": 1.027, "bond_order": 0.65}, {"atoms": "O9–H21", "length_ang": 1.555, "bond_order": 0.18}]}, {"point": "the products' complex", "molecules": "GeH₄O₄ + GeH₄O + H₃O⁺ + 2 H₂O", "energy_without_thermal_terms_by_ωB97M-V_kJ_per_mol": -40.6, "centre": "Ge2", "centre's_charge": 1.8, "centre's_neighbours": [{"atoms": "Ge2–O5", "group": "OH(Ge), which leaves", "length_ang": 3.731, "bond_order": 0, "charge": -0.79, "hydrogen_bonds_accepted": 2}, {"atoms": "Ge2–O1", "group": "OH", "length_ang": 1.783, "bond_order": 0.74, "charge": -0.84, "hydrogen_bonds_accepted": 1}, {"atoms": "Ge2–O3", "group": "OH", "length_ang": 1.772, "bond_order": 0.79, "charge": -0.86, "hydrogen_bonds_accepted": 0}, {"atoms": "Ge2–O4", "group": "OH", "length_ang": 1.754, "bond_order": 0.83, "charge": -0.88, "hydrogen_bonds_accepted": 0}, {"atoms": "Ge2–O9", "group": "OH", "length_ang": 1.786, "bond_order": 0.73, "charge": -0.83, "hydrogen_bonds_accepted": 1}]}], "barrier": {"range_over_the_methods_kJ_per_mol": 25.7, "that_range_as_percent_of_ωB97M-V's_barrier": 48, "by_ωB97M-V_it_runs": "from the separate reactants to saddle 2", "its_parts_by_ωB97M-V_kJ_per_mol": {"energy_in_a_vacuum": -20.7, "the_continuum": 0.4, "zero_point_energy": 9.6, "thermal_enthalpy": -7.4, "minus_T_times_entropy": 72.1}, "the_same_rise_by_the_structures'_B3LYP-D4_kJ_per_mol": 55.6}, "rates": [{"celsius": 25, "barrier_by_ωB97M-V_kJ_per_mol": 54.0, "log10_of_the_rate_per_second_with_1_mol_per_L_of_etchant": {"ωB97M-V": 3.3, "PBE0-D3(BJ)": 3.6, "r²SCAN-D4": 4.9, "LC-ωPBE-D3(BJ)": 2.6, "ωB97M-V in C-PCM": 0.4}, "log10_of_the_dilute_rate_constant_from_the_separate_reactants_by_ωB97M-V_L_per_mol_s": 3.3}, {"celsius": 80, "barrier_by_ωB97M-V_kJ_per_mol": 66.7, "log10_of_the_rate_per_second_with_1_mol_per_L_of_etchant": {"ωB97M-V": 3.0, "PBE0-D3(BJ)": 3.2, "r²SCAN-D4": 4.3, "LC-ωPBE-D3(BJ)": 2.4, "ωB97M-V in C-PCM": 0.5}}, {"celsius": 160, "barrier_by_ωB97M-V_kJ_per_mol": 85.0, "log10_of_the_rate_per_second_with_1_mol_per_L_of_etchant": {"ωB97M-V": 2.7, "PBE0-D3(BJ)": 2.9, "r²SCAN-D4": 3.7, "LC-ωPBE-D3(BJ)": 2.2, "ωB97M-V in C-PCM": 0.6}}], "another_path": {"mechanism": "associative: the centre takes a new group, and the bond breaks afterwards", "points": ["the reactants' complex", "saddle 1", "intermediate 1", {"point": "saddle 3", "what": "Between the two ends of its descents, H19 moves from O7 to O8.", "unstable_mode_per_cm": "520i", "that_mode_mostly_changes": ["O8–H19", "O7–H19"], "free_energy_at_25_C_kJ_per_mol": {"ωB97M-V": 40.0, "PBE0-D3(BJ)": 41.8, "r²SCAN-D4": 34.1, "LC-ωPBE-D3(BJ)": 45.7, "ωB97M-V in C-PCM": 41.5}, "energy_without_thermal_terms_by_ωB97M-V_kJ_per_mol": -29.2, "note": "By ωB97M-V, with the thermal terms, it lies under a neighbouring minimum, and so is no barrier from that side.", "centre": "Ge2", "centre's_charge": 1.75, "centre's_neighbours": [{"atoms": "Ge2–O5", "group": "OH(Ge), which leaves", "length_ang": 2.05, "bond_order": 0.37, "charge": -0.77, "hydrogen_bonds_accepted": 0}, {"atoms": "Ge2–O1", "group": "OH", "length_ang": 1.785, "bond_order": 0.77, "charge": -0.87, "hydrogen_bonds_accepted": 0, "angle_from_the_leaving_atom": 89}, {"atoms": "Ge2–O3", "group": "OH", "length_ang": 1.773, "bond_order": 0.77, "charge": -0.87, "hydrogen_bonds_accepted": 0, "angle_from_the_leaving_atom": 83}, {"atoms": "Ge2–O4", "group": "OH", "length_ang": 1.801, "bond_order": 0.71, "charge": -0.84, "hydrogen_bonds_accepted": 1, "angle_from_the_leaving_atom": 90}, {"atoms": "Ge2–O7", "group": "OH₂", "length_ang": 1.909, "bond_order": 0.52, "charge": -0.75, "hydrogen_bonds_accepted": 0, "angle_from_the_leaving_atom": 178}], "other_changing_bonds": [{"atoms": "O7–H19", "length_ang": 1.198, "bond_order": 0.43}, {"atoms": "O8–H19", "length_ang": 1.217, "bond_order": 0.41}]}, {"point": "intermediate 2", "what": "an adduct", "molecules": "Ge₂H₈O₅ + H₃O⁺ + 2 H₂O", "free_energy_at_25_C_kJ_per_mol": {"ωB97M-V": 44.8, "PBE0-D3(BJ)": 45.2, "r²SCAN-D4": 38.1, "LC-ωPBE-D3(BJ)": 50.8, "ωB97M-V in C-PCM": 44.6}, "energy_without_thermal_terms_by_ωB97M-V_kJ_per_mol": -34.6, "centre": "Ge2", "centre's_charge": 1.75, "centre's_neighbours": [{"atoms": "Ge2–O5", "group": "OH(Ge), which leaves", "length_ang": 2.09, "bond_order": 0.35, "charge": -0.77, "hydrogen_bonds_accepted": 0}, {"atoms": "Ge2–O1", "group": "OH", "length_ang": 1.79, "bond_order": 0.74, "charge": -0.86, "hydrogen_bonds_accepted": 0, "angle_from_the_leaving_atom": 81}, {"atoms": "Ge2–O3", "group": "OH", "length_ang": 1.8, "bond_order": 0.72, "charge": -0.83, "hydrogen_bonds_accepted": 1, "angle_from_the_leaving_atom": 87}, {"atoms": "Ge2–O4", "group": "OH", "length_ang": 1.798, "bond_order": 0.72, "charge": -0.83, "hydrogen_bonds_accepted": 1, "angle_from_the_leaving_atom": 88}, {"atoms": "Ge2–O7", "group": "OH", "length_ang": 1.856, "bond_order": 0.61, "charge": -0.83, "hydrogen_bonds_accepted": 1, "angle_from_the_leaving_atom": 178}]}, {"point": "saddle 4", "what": "Between the two ends of its descents, Ge2–O5 breaks.", "unstable_mode_per_cm": "72i", "that_mode_mostly_changes": ["Ge2–O5"], "free_energy_at_25_C_kJ_per_mol": {"ωB97M-V": 54.2, "PBE0-D3(BJ)": 53.2, "r²SCAN-D4": 48.6, "LC-ωPBE-D3(BJ)": 59.8, "ωB97M-V in C-PCM": 57.5}, "energy_without_thermal_terms_by_ωB97M-V_kJ_per_mol": -27.1, "centre": "Ge2", "centre's_charge": 1.76, "centre's_neighbours": [{"atoms": "Ge2–O5", "group": "OH(Ge), which leaves", "length_ang": 2.476, "bond_order": 0.16, "charge": -0.82, "hydrogen_bonds_accepted": 0}, {"atoms": "Ge2–O1", "group": "OH", "length_ang": 1.774, "bond_order": 0.79, "charge": -0.85, "hydrogen_bonds_accepted": 0, "angle_from_the_leaving_atom": 82}, {"atoms": "Ge2–O3", "group": "OH", "length_ang": 1.793, "bond_order": 0.72, "charge": -0.83, "hydrogen_bonds_accepted": 1, "angle_from_the_leaving_atom": 78}, {"atoms": "Ge2–O4", "group": "OH", "length_ang": 1.791, "bond_order": 0.73, "charge": -0.82, "hydrogen_bonds_accepted": 1, "angle_from_the_leaving_atom": 76}, {"atoms": "Ge2–O7", "group": "OH", "length_ang": 1.801, "bond_order": 0.71, "charge": -0.84, "hydrogen_bonds_accepted": 1, "angle_from_the_leaving_atom": 173}]}, "the products' complex"], "barrier_at_25_C_kJ_per_mol": {"ωB97M-V": 54.2, "PBE0-D3(BJ)": 53.2, "r²SCAN-D4": 48.6, "LC-ωPBE-D3(BJ)": 59.8, "ωB97M-V in C-PCM": 57.5}}, "net_reaction": {"about": "That bond's reaction with the neutral reagent, between separate molecules in the continuum with no explicit water, each at 1 mol/L but for water, which is pure. Against eight measured equilibria, ωB97M-V's net reactions are 28 kJ/mol (109%) too favourable for the four in which HF replaces a borate's OH, and 6 (47%) off on average for the rest.", "smiles": "O + [OH][Ge]([OH])([OH])[O][GeH3] >> [OH][GeH3] + [OH][Ge]([OH])([OH])[OH]", "free_energy_at_25_C_kJ_per_mol": {"ωB97M-V": -1.4, "PBE0-D3(BJ)": -2.0, "r²SCAN-D4": -2.5, "LC-ωPBE-D3(BJ)": -0.4, "CCSD(T)": 0.4, "ωB97M-V in C-PCM": 0.5}, "energy_without_thermal_terms_by_ωB97M-V_kJ_per_mol": 11.5}, "starts_in_the_search": 9671, "series": ["Ge–OGeH₃, with OH or Cl on the centre, in which what changes is the number of Cl groups on the centre", "Ge(OH)–OGeH₃, with OH or OGeH₃ on the centre, in which what changes is the number of OGeH₃ groups on the centre", "Ge–OGeH₃, with GeH₃ or OH on the centre, in which what changes is the number of OH groups on the centre", "Ge(OH)₃ bound to a bridge or a halogen, in which what changes is the group that leaves", "Ge(OH)₃–OGeH₃ with each etchant"], "structures_ang": {"the separate cluster": ["O 0.751 0.957 1.778", "Ge 0.518 -0.441 0.703", "O 2.046 -0.387 -0.206", "O 0.277 -1.965 1.586", "O -0.917 -0.340 -0.299", "Ge -1.359 0.875 -1.596", "H -0.001 1.093 2.377", "H 2.109 -1.090 -0.872", "H 0.998 -2.139 2.215", "H -2.833 0.562 -1.876", "H -1.140 2.277 -1.008", "H -0.447 0.598 -2.801"], "the reactants' complex": ["O 0.009 -1.815 -1.506", "Ge -0.331 -1.745 0.251", "O -0.450 -3.340 1.012", "O -1.883 -1.001 0.613", "O 1.045 -0.818 0.877", "Ge 2.106 -1.179 2.349", "O -2.198 1.310 -0.817", "O -0.652 2.796 0.864", "O 1.247 1.501 -0.230", "O 0.028 0.780 -2.397", "H -0.642 -2.354 -1.986", "H 0.360 -3.867 0.909", "H -2.039 -0.166 0.099", "H 1.167 -1.236 3.560", "H 2.799 -2.515 2.061", "H 3.056 0.021 2.361", "H 0.056 -0.200 -2.277", "H -3.057 1.505 -1.221", "H -1.558 1.210 -1.558", "H -0.659 3.749 0.683", "H -1.369 2.408 0.304", "H 1.233 0.600 0.249", "H 0.538 2.089 0.245", "H 0.858 1.301 -1.150", "H 0.337 0.967 -3.297"], "saddle 1": ["O 1.369 0.364 2.371", "Ge 1.039 0.179 0.635", "O 0.909 1.603 -0.409", "O 1.423 -1.384 -0.155", "O -0.748 -0.233 0.908", "Ge -1.658 -0.413 2.518", "O -0.226 -2.055 -2.280", "O -2.030 -0.491 -1.122", "O 3.217 0.690 0.425", "O -1.479 2.067 -1.788", "H 2.261 0.698 2.554", "H 0.014 1.726 -0.803", "H 2.348 -1.436 -0.446", "H -3.064 -0.786 2.042", "H -1.584 0.953 3.206", "H -0.946 -1.532 3.282", "H -1.451 -1.102 -1.666", "H -0.431 -3.002 -2.260", "H -1.941 0.412 -1.521", "H -1.394 -0.376 -0.057", "H 0.412 -1.909 -1.542", "H 3.860 0.027 0.729", "H 3.483 0.922 -0.482", "H -1.292 2.343 -2.700", "H -2.091 2.735 -1.439"], "intermediate 1": ["O 1.005 -0.550 1.577", "Ge -0.274 -0.271 0.381", "O -0.144 -1.052 -1.226", "O -1.790 0.583 0.771", "O 0.650 1.289 -0.219", "Ge 2.362 1.896 0.245", "O 0.289 -2.960 2.870", "O -1.311 -1.968 1.022", "O -1.209 0.359 -3.357", "O -0.525 2.610 -2.049", "H 0.896 -1.368 2.106", "H -0.549 -1.934 -1.217", "H 0.018 -2.978 3.802", "H 2.518 3.103 -0.683", "H 2.272 2.254 1.728", "H 3.299 0.732 -0.073", "H 0.171 1.852 -0.942", "H 0.746 -3.803 2.712", "H -1.706 1.538 0.616", "H -0.844 -2.471 1.750", "H -2.207 -1.763 1.342", "H -0.812 -0.210 -2.656", "H -0.682 0.189 -4.153", "H -1.323 3.055 -1.723", "H -0.848 1.865 -2.624"], "saddle 2": ["O -2.604 0.339 1.741", "Ge -1.090 0.047 0.852", "O -1.158 -0.737 -0.764", "O 0.474 0.629 1.498", "O -1.270 1.907 -0.115", "Ge -0.175 2.664 -1.456", "O -0.810 -1.606 1.729", "O 1.253 -2.802 1.337", "O 2.556 -0.825 0.338", "O 1.311 -0.898 -2.101", "H -2.996 1.216 1.608", "H -1.630 -0.186 -1.409", "H 0.571 1.592 1.430", "H -0.532 4.150 -1.401", "H 1.222 2.310 -0.956", "H -0.583 1.962 -2.753", "H -2.190 2.205 -0.220", "H -1.565 -2.211 1.647", "H 0.223 -2.244 1.516", "H 1.120 -3.499 0.672", "H 1.858 -2.091 0.909", "H 2.245 -0.823 -0.601", "H 1.956 -0.178 0.774", "H 1.386 -0.073 -2.605", "H 0.428 -0.848 -1.670"], "the products' complex": ["O 1.343 -1.010 -2.026", "Ge 0.803 -1.820 -0.532", "O 1.259 -3.532 -0.491", "O 1.676 -1.116 0.816", "O 0.255 0.895 1.967", "Ge -1.326 0.246 2.702", "O -0.028 2.192 -0.253", "O -1.890 0.839 -1.354", "O -0.968 -1.589 -0.495", "O 2.013 1.620 -1.674", "H 0.811 -1.232 -2.808", "H 0.876 -4.042 -1.224", "H 1.193 -0.357 1.235", "H -2.415 0.775 1.766", "H -1.390 0.818 4.122", "H -1.185 -1.279 2.655", "H 0.807 2.008 -0.831", "H -0.813 1.695 -0.704", "H 0.113 1.730 0.644", "H -2.765 1.026 -0.982", "H -1.657 -0.071 -1.046", "H -1.380 -1.936 0.315", "H 0.803 1.360 2.620", "H 2.041 2.101 -2.516", "H 1.827 0.678 -1.908"], "saddle 3": ["O -2.143 1.344 1.631", "Ge -0.789 0.719 0.651", "O -1.041 -0.406 -0.696", "O 0.845 1.437 0.893", "O -1.194 2.139 -0.771", "Ge -0.997 1.974 -2.634", "O -0.466 -0.639 1.954", "O 1.295 -2.205 1.436", "O 2.923 -0.341 0.506", "O -0.186 -3.081 -0.631", "H -2.610 2.072 1.192", "H -0.755 -1.335 -0.542", "H 0.977 2.217 0.330", "H -1.068 3.434 -3.092", "H 0.370 1.323 -2.835", "H -2.186 1.122 -3.072", "H -1.193 3.062 -0.465", "H -0.393 -0.302 2.862", "H 0.419 -1.419 1.745", "H 0.896 -2.666 0.652", "H 2.253 0.370 0.647", "H 3.672 -0.109 1.077", "H 2.017 -1.607 1.075", "H 0.194 -3.336 -1.487", "H -0.842 -3.767 -0.427"], "intermediate 2": ["O -1.787 1.322 1.338", "Ge -0.600 0.373 0.391", "O -1.195 -0.693 -0.931", "O 1.148 0.789 0.446", "O -0.855 1.968 -0.935", "Ge -1.443 3.706 -0.550", "O -0.342 -1.012 1.599", "O 1.275 -2.787 0.767", "O 3.123 -1.085 0.263", "O 0.091 -3.032 -1.495", "H -1.877 0.966 2.236", "H -1.516 -0.190 -1.697", "H 1.338 1.595 -0.060", "H -1.063 4.471 -1.822", "H -2.949 3.570 -0.331", "H -0.656 4.132 0.690", "H -0.354 1.909 -1.766", "H -1.180 -1.420 1.869", "H 0.603 -2.113 1.178", "H 0.859 -3.006 -0.146", "H 2.102 -2.209 0.577", "H 3.777 -0.961 0.969", "H 2.495 -0.323 0.341", "H -0.547 -3.760 -1.557", "H -0.449 -2.210 -1.373"], "saddle 4": ["O -2.321 0.874 1.745", "Ge -0.884 0.106 1.045", "O -1.039 -0.488 -0.639", "O 0.746 0.760 1.397", "O -0.803 2.217 -0.247", "Ge -1.114 2.372 -2.059", "O -0.741 -1.367 2.072", "O 1.447 -2.922 1.605", "O 2.511 -0.939 0.418", "O 1.389 -0.928 -1.872", "H -2.616 1.628 1.209", "H -1.468 -1.360 -0.659", "H 0.841 1.604 0.918", "H -1.061 3.878 -2.352", "H 0.031 1.592 -2.708", "H -2.494 1.764 -2.336", "H -1.041 3.023 0.239", "H -1.591 -1.811 2.220", "H 0.586 -2.469 1.799", "H 1.228 -3.662 1.018", "H 2.161 -1.810 0.861", "H 2.157 -0.949 -0.554", "H 1.960 -0.217 0.857", "H 0.481 -0.720 -1.542", "H 1.635 -0.177 -2.435"]}, "run_times": ["search by a learned potential (OrbMol-v2) plus a model of solvation (25 atoms): 700 s on 32 vCPUs (Intel Xeon).", "convergence of saddles, with the descents to their ends, by B3LYP-D4 in C-PCM water, in PySCF, 4 runs (25 atoms): 597 to 700 s each on 8 vCPUs (AMD EPYC, Intel Xeon).", "relaxation of the lowest candidates by B3LYP-D4 in C-PCM water, in PySCF, 4 runs (25 atoms): 349 to 667 s each on 8 vCPUs (AMD EPYC, Intel Xeon).", "vibrations by B3LYP-D4 in C-PCM water, in PySCF, 9 runs (12 to 25 atoms): 163 to 1,079 s each on 16 vCPUs (AMD EPYC, Intel Xeon).", "search by a learned potential (OrbMol-v2) plus a model of solvation, 2 runs (12 to 13 atoms): 112 to 310 s each on 16 vCPUs (AMD EPYC).", "relaxation of the lowest candidates by B3LYP-D4 in C-PCM water, in PySCF, 5 runs (3 to 13 atoms): 17 to 258 s each on 4 vCPUs (AMD EPYC, Intel Xeon).", "vibrations by B3LYP-D4 in C-PCM water, in PySCF, 4 runs (3 to 13 atoms): 7 to 149 s each on 4 vCPUs (AMD EPYC, Intel Xeon).", "search by a learned potential (OrbMol-v2) plus a model of solvation, 3 runs (3 to 9 atoms): 10 to 198 s each on 4 vCPUs (AMD EPYC, Intel Xeon).", "def2-TZVPD single points in PySCF, in four functionals in SMD water, and in ωB97M-V also in C-PCM and a vacuum, 13 runs (3 to 25 atoms): 18 to 1,062 s each on 4 vCPUs (AMD EPYC, Intel Xeon)."]}